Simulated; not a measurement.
{"capacitor": "A film of wurtzite Zn₀.₆₇Mg₀.₃₃O (0001), 8 cation planes thick, at the polar bulk's lattice, between Si-ended NiSi₂(111) electrodes", "model": "It's a periodic stack at 0 K, which starts as one domain with abrupt, coherent interfaces, though the search may move their outermost anions. One slab of the electrode joins the film's top to the next image's bottom, which shorts the capacitor. The cell's area is 81.7 Å², each plane has 9 of the film's cations, and the electrodes are strained onto it. The alloy is one ordered arrangement, with the same composition in every layer, and its rarer cations in zigzag chains of neighbours across the film, so its gap can differ from a random alloy's. Unless a change is named, the film starts stoichiometric, in whole bilayers. Polarisation is counted from the flat, layered form's, so it points to the metal-polar face.", "method": "Plane-wave PAW DFT in VASP 6.6.1 at 520 eV, with 2 irreducible k-points, Gaussian smearing of 0.15 eV and no spin. For each face the learned potential PET-MAD proposed structures, from a basin-hopping search of the registry and the outermost atoms' places, at one orientation of the electrode. Where it found several low ones, they were ranked by three DFT steps each, in a film of 6 cation planes whose middle was held as in the bulk. The whole stack's atoms and its third cell vector were then relaxed in r²SCAN+rVV10, with PET-MAD proposing the steps. Every other method is a single point on that structure. A barrier is the distance from the Fermi level to the film's band edge, extrapolated to its outermost cations along the straight line of the electrostatic potential at its middle's atoms, whose slope is the field. In a polar (001) fluorite that line is fitted with a tail from each face, which falls to 31% a plane, so its field is the one that the middle would have without the faces' distortions. r²SCAN+rVV10's edges are those of a crystal that repeats the film's middle, on a Γ-centred mesh and without spin–orbit coupling. Each other method's edges are those, moved by its difference from r²SCAN+rVV10 in the bulk. r²SCAN+rVV10, PBEsol, LDA and RPBE, whose gaps are too small, are each self-consistent in the whole stack. The values with HSE06's edges keep r²SCAN+rVV10's potential and Fermi level in the stack. The polarisation is the Berry phase of the crystal that repeats the middle, and the displacement field adds the electrons' response to the film's field, by PBEsol's optical permittivity. A layer's offset is null where it lacks a fifth or more of the bulk's anions. A contact is a pair within 1.2 times the sum of its covalent radii, and isn't a bond where anions lie between two metals.", "known_errors": "These ideal interfaces miss our marks against measured ones, which are rough, oxidised and full of defects. Our 52 barriers with HSE06's edges are a mean of 0.6 eV (28%) off, counting three that we couldn't calculate as wholly wrong, and their changes between electrodes 0.47 eV (94%), with 71% of signs right. In GaN the Fermi level always came out too near the valence band, by up to 1.2 eV. In our own tests, HSE06 in the whole stack differed from its edges alone by a mean of 0.15 eV, and by up to 0.7 (25%). An electrode twice as thick moved two stacks' barriers by up to 0.07 eV (3%), and Quantum ESPRESSO matched VASP's PBEsol barriers to a mean of 0.01 eV (under 1%). The barriers' changes on switching also miss our mark. Eight are a mean of 0.7 eV (130%) from measured ones, which is worse than guessing no change. SrRuO₃'s screening length on BaTiO₃ is 2.1 and 3.4 times two measured ones. An electrode twice as thick moved two stacks' changes by 0.05 eV (14 and 10%). Faces of nearly the same energy can have very different barriers, and the search can miss a lower one. Between HfO₂, Hf₀.₅Zr₀.₅O₂ and ZrO₂ on one electrode, beyond the usual shift between those films, 30% of the barriers differed by over 0.25 eV (14% of their mean), and the worst by 2.5 eV, which can reverse the change on switching. So such a difference may come from the face that was found, and not from the film or electrode.", "numerical_checks": "The relaxation took 9 DFT points, and left a largest force of 0.026 eV/Å. A single point with spin ended with no moment over 0.05 µB. A finer k-mesh moves PBEsol's barriers by up to 0.069 eV (4.3% of its gap), and the voltage across the film from -0.025 to -0.041 V (by 62%).", "doubts": ["Some of these results are doubtful; see the notes after them."], "the_film's_bulk": {"lattice": "stress-free", "atoms_in_its_cell": 12, "that_cell's_r²SCAN+rVV10_edges_A": [5.607, 5.609, 5.167], "angles_deg": [90.0, 90.0, 120.0], "gaps_eV": {"r²SCAN+rVV10": 2.15, "PBEsol": 1.62, "LDA": 1.66, "RPBE": 1.83, "HSE06": 3.45}, "the_polar_phase's_r²SCAN+rVV10_polarisation_across_the_film_uC_per_cm2": 82.8, "its_PBEsol_optical_permittivity": 4.1}, "the_electrodes": {"crystal": "fluorite-type NiSi₂", "face": "Si-ended NiSi₂(111)", "r²SCAN+rVV10_bulk_a_b_c_A": [5.373, 5.373, 5.373], "principal_strains_to_fit_the_film_percent": [-3.3, -3.4], "atomic_planes": 9, "atoms_in_its_first_plane": {"Si": 7}}, "on_switching": {"about": "The downward state is the upward one inverted. Each polarity has its own lowest interfaces, so these include any change in their bonding or registry, which a real electrode may not follow. The effective screening length is ε₀ times the barrier's change over the displacement field's, and is negative where that bonding outweighs the imperfect screening.", "either_electrode": {"electron_barrier_with_the_polarisation_pointing_away_less_towards_it_eV": {"r²SCAN+rVV10": 0.0, "PBEsol": 0.03, "LDA": 0.02, "RPBE": 0.03, "the_methods_agree_in_sign": "too close to tell", "PBEsol_on_a_finer_k-mesh": 0.04}, "r²SCAN+rVV10_effective_screening_length_A": 0.0}}, "polarised_upwards": {"outcome": "It stays polar, with 100% of the bulk's polarisation across its middle.", "between_the_outermost_cation_planes_A": 18.24, "barriers_at_the_bottom_and_top_eV": {"HSE06's edges on r²SCAN+rVV10's line-up": {"for_electrons": [0.09, 0.1], "for_holes": [3.37, 3.37]}, "r²SCAN+rVV10": {"for_electrons": [-0.3, -0.3], "for_holes": [2.45, 2.45]}, "PBEsol": {"for_electrons": [-0.35, -0.38], "for_holes": [1.98, 2.01]}, "LDA": {"for_electrons": [-0.34, -0.37], "for_holes": [2.01, 2.04]}, "RPBE": {"for_electrons": [-0.3, -0.32], "for_holes": [2.14, 2.17]}, "PBEsol_on_a_finer_k-mesh": {"for_electrons": [-0.28, -0.32], "for_holes": [1.91, 1.95]}}, "upward_field_in_the_film_MV_per_cm": {"r²SCAN+rVV10": 0.0, "PBEsol": -0.1, "LDA": -0.1, "RPBE": -0.2}, "r²SCAN+rVV10_in_the_middle": {"upward_polarisation_of_its_structure_at_no_field_uC_per_cm2": 82.4, "upward_displacement_field_uC_per_cm2": 82.4, "strain_across_the_film_percent": 0.0}, "r²SCAN+rVV10_cation_planes_from_the_bottom": {"height_A": [0.0, 2.55, 5.13, 7.71, 10.3, 12.88, 15.46, 18.24], "cations'_offset_above_their_layer's_anions_A": [0.52, 0.6, 0.6, 0.61, 0.61, 0.6, 0.6, 0.65], "that_offset_in_the_bulk_A": [0.61, 0.61, 0.61, 0.61, 0.61, 0.61, 0.61, 0.61], "states_at_the_Fermi_level_per_eV_and_cation": [0.012, 0.0051, 0.0047, 0.0044, 0.0044, 0.0047, 0.0066, 0.024], "cations'_mean_Bader_charge_e": [1.4, 1.4, 1.41, 1.41, 1.41, 1.4, 1.4, 1.23]}, "r²SCAN+rVV10_interfaces": {"bottom": {"outermost_cations_to_the_electrode's_first_plane_A": 2.39, "that_plane's_buckling_A": 0.15, "outermost_non-metals'_heights_beyond_those_cations_A": {"O": [-0.19, -0.04, 0.68, 0.69, 0.69, 0.7, 0.7, 0.72, 0.74]}, "contacts_from_the_film_to_the_electrode": [{"pair": "O–Si", "per_nm2": 8.6, "shortest_and_mean_A": [1.77, 1.78]}, {"pair": "Mg–Si", "per_nm2": 3.7, "shortest_and_mean_A": [2.86, 2.92]}], "Bader_charge_of_the_electrode's_nearer_half_e_per_nm2": 4.49, "outermost_non-metals'_mean_Bader_charges_e": {"O": -1.51}, "search": "PET-MAD relaxed 192 structures, and DFT tried 4. In J/m² over the chosen one they had 0.04, 0.00, 0.06, 0.05 in r²SCAN+rVV10, roughly, and -0.01, 0.00, 0.00, 0.05 on PET-MAD."}, "top": {"outermost_cations_to_the_electrode's_first_plane_A": 2.22, "that_plane's_buckling_A": 0.25, "outermost_non-metals'_heights_beyond_those_cations_A": {"O": [-0.8, -0.8, -0.8, -0.79, -0.79, -0.78, -0.77, -0.72, 0.36]}, "contacts_from_the_film_to_the_electrode": [{"pair": "O–Si", "per_nm2": 1.2, "shortest_and_mean_A": [1.72, 1.72]}, {"pair": "Zn–Si", "per_nm2": 8.6, "shortest_and_mean_A": [2.38, 2.53]}, {"pair": "Mg–Si", "per_nm2": 4.9, "shortest_and_mean_A": [2.61, 2.77]}, {"pair": "Zn–Ni", "per_nm2": 2.4, "shortest_and_mean_A": [2.66, 2.74]}, {"pair": "Mg–Ni", "per_nm2": 1.2, "shortest_and_mean_A": [2.94, 2.94]}], "the_film_is_reconstructed_here": "Its last bilayer has flipped over, with O outside its cations, and its outermost cations lie up to 1.8 Å from the bulk's sites.", "Bader_charge_of_the_electrode's_nearer_half_e_per_nm2": -1.18, "outermost_non-metals'_mean_Bader_charges_e": {"O": -1.42}, "search": "PET-MAD relaxed 192 structures, and DFT tried 4. In J/m² over the chosen one they had 0.01, 0.00, 0.01, 0.01 in r²SCAN+rVV10, roughly, and -0.03, 0.00, 0.08, 0.10 on PET-MAD."}}, "r²SCAN+rVV10_structure": {"formula": "Zn48O72Mg24Si42Ni21", "cell_A": [[0.0, 9.716, 0.0], [-8.411, 4.858, 0.0], [3.036, -0.864, 30.816]], "only_these_atoms_are_printed": "those from 0.7 Å inside the outermost cations' planes to 3.7 Å outside", "atoms_x_y_z_A": "Ni -4.55 5.49 -3.40; Ni -8.10 6.29 -3.37; Ni -7.02 12.51 -3.37; Ni -5.66 9.02 -3.27; Ni -3.40 2.01 -3.26; Ni -2.20 8.44 -3.24; Ni -0.95 4.87 -3.09; Si -6.54 4.85 -2.50; Si -3.10 4.04 -2.39; Si -5.52 11.14 -2.38; Si -4.11 7.48 -2.38; Si -0.59 7.15 -2.37; Si -1.63 10.57 -2.36; Si -7.56 8.26 -2.36; O -6.54 4.84 -0.74; O -3.93 6.88 -0.72; O -0.68 7.76 -0.70; O -6.12 11.27 -0.70; O -3.54 3.70 -0.69; O -1.18 1.29 -0.69; O -6.99 8.06 -0.68; Zn -2.59 8.30 -0.15; Mg -8.41 14.40 -0.06; Mg -5.61 9.46 -0.06; Zn -5.43 3.30 -0.05; Zn -5.79 6.55 -0.05; Zn -3.02 1.81 -0.04; O -3.74 9.77 0.04; Zn -8.04 11.12 0.12; Zn -0.40 3.05 0.13; Mg -2.78 5.33 0.15; O -0.92 4.88 0.19; Mg -7.45 12.92 18.02; Mg -1.85 3.33 18.10; Zn -4.60 11.37 18.16; Zn -4.69 4.89 18.16; Zn -7.59 6.44 18.17; Zn -7.29 9.62 18.21; Mg -4.80 8.01 18.31; Zn -1.62 6.19 18.52; Zn -1.74 9.98 18.53; O -2.77 8.02 18.60; Si -2.75 8.12 20.32; Si -0.24 1.29 20.43; Si -5.08 5.36 20.45; Si -6.43 8.88 20.46; Si -3.98 11.62 20.48; Si -1.53 4.65 20.52; Si -7.52 12.35 20.57; Ni -2.30 10.18 21.12; Ni -4.74 7.50 21.21; Ni -1.16 6.78 21.23; Ni -7.10 4.74 21.33; Ni -3.50 3.95 21.37; Ni -5.95 10.92 21.38; Ni -8.36 8.17 21.42"}}, "notes_on_the_results": {"doubts": ["In this stack, in r²SCAN+rVV10 a band edge at a face is past the Fermi level, so carriers have spilled into the film. "]}, "run_times": ["r²SCAN+rVV10 relaxation of the film's bulk crystal in VASP (12 atoms): 1,563 s on 32 vCPUs (AMD EPYC).", "r²SCAN+rVV10, PBEsol, LDA, RPBE, TASK band edges of the film's bulk crystal in VASP (12 atoms): 233 s on 32 vCPUs (AMD EPYC).", "HSE06 band edges of the film's bulk crystal in VASP (12 atoms): 1,247 s on 32 vCPUs (AMD EPYC).", "r²SCAN+rVV10 Berry phases and PBEsol optical permittivity of the film's bulk crystal in VASP (12 atoms): 594 s on 32 vCPUs (AMD EPYC).", "r²SCAN+rVV10 relaxation of an electrode's bulk crystal in VASP (12 atoms): 1,356 s on 16 vCPUs (AMD EPYC).", "search for an interface's structure with the learned potential PET-MAD, 2 runs (135 atoms): 574 to 628 s each on 32 vCPUs (Intel Xeon).", "first relaxation of a capacitor with the learned potential PET-MAD, 8 runs (171 to 207 atoms): 12 to 30 s each on 8 vCPUs (AMD EPYC, Intel Xeon).", "r²SCAN+rVV10 relaxation of a capacitor in VASP, with steps from PET-MAD, 8 runs (171 to 207 atoms): 2,425 to 9,566 s each on 32 vCPUs (AMD EPYC, Intel Xeon).", "r²SCAN+rVV10 single point of a capacitor in VASP, with Bader charges by critic2 (207 atoms): 2,666 s on 32 vCPUs (AMD EPYC).", "PBEsol, LDA, RPBE single points of a capacitor in VASP (207 atoms): 3,293 s on 32 vCPUs (AMD EPYC).", "PBEsol single point of a capacitor in VASP (207 atoms): 2,233 s on 32 vCPUs (Intel Xeon).", "r²SCAN+rVV10 single point of a capacitor with spin in VASP (207 atoms): 4,281 s on 32 vCPUs (AMD EPYC).", "r²SCAN+rVV10 band edges and Berry phase of a crystal that repeats the film's middle in VASP (12 atoms): 84 s on 32 vCPUs (Intel Xeon)."]}